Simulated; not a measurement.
{"formula": "Ba3CaTi2O8", "space_group": "P-3m1", "property": "Seebeck coefficient against doping and temperature", "of": {"carriers": "electrons"}, "method": {"name": "Boltzmann equation at a constant relaxation time, on HSE06's bands with spin–orbit coupling", "program": "The DFT code and BoltzTraP2 26.3.1", "known_error": "In our only tests with gaps over 1 eV in r²SCAN, on three oxides and TiCoSb, whose gaps reach 2.2 eV, it fell short of all 14 measured coefficients, typically by a third. Our tests had bands that were fitted to HSE06's levels at fewer k-points."}, "notes": ["Each mass is that of one parabolic band with as many electrons and the same conductivity or Seebeck coefficient.", "The values without an axis are for grains of all orientations side by side.", "While one sign of carrier conducts, the coefficient depends on how the relaxation time changes with energy, and not on its length. The second set of values has scattering in proportion to the density of states, which in doped crystals missed measurements by more, nearly always falling short, and sometimes had the wrong sign.", "Doping only moves the Fermi level in the static crystal's bands, which is crude at 10²¹ per cm³. Phonon drag and polarons are left out, and whether the crystal can be so doped or so heated isn't calculated.", "The remaining notes are on the crystal's structure and ground state.", "In a wide-gap oxide of Ti, V, Nb, Ta, Mo or W, the gap in r²SCAN is typically 0 to 15% below the measured edge of absorption, by our tests."], "values": {"net_doping_per_cm3": [1e+18, 1e+19, 1e+20, 1e+21], "seebeck_coefficient_microvolt_per_K": {"300 K": [-406, -215, -66, -55], "600 K": [-498, -303, -132, -95], "900 K": [-581, -385, -210, -129]}, "seebeck_coefficient_with_scattering_by_density_of_states_microvolt_per_K": {"300 K": [-361, -174, -35, 59], "600 K": [-443, -248, -71, 65], "900 K": [-500, -303, -116, 34]}, "seebeck_coefficient_by_axis_microvolt_per_K": {"a": {"300 K": [-406, -214, -64, -42], "600 K": [-493, -298, -123, -75], "900 K": [-567, -370, -192, -108]}, "c": {"300 K": [-408, -217, -73, -73], "600 K": [-513, -319, -160, -125], "900 K": [-620, -425, -255, -160]}}, "conductivity_over_relaxation_time_1e18_per_ohm_m_s": {"300 K": [0.056, 0.55, 5.1, 22], "600 K": [0.051, 0.51, 4.5, 21], "900 K": [0.04, 0.39, 3.5, 19]}, "conductivity_over_relaxation_time_by_axis_1e18_per_ohm_m_s": {"a": {"300 K": [0.065, 0.65, 5.9, 19], "600 K": [0.059, 0.58, 5.0, 19], "900 K": [0.044, 0.43, 3.7, 17]}, "c": {"300 K": [0.037, 0.37, 3.5, 27], "600 K": [0.035, 0.35, 3.4, 26], "900 K": [0.031, 0.31, 2.9, 23]}}, "fermi_level_above_the_conduction_band_bottom_eV": {"300 K": [-0.06, 0.01, 0.14, 0.39], "600 K": [-0.17, -0.05, 0.12, 0.36], "900 K": [-0.32, -0.14, 0.06, 0.31]}, "conductivity_mass_in_electron_masses": {"300 K": [0.51, 0.51, 0.55, 1.3], "600 K": [0.55, 0.56, 0.63, 1.3], "900 K": [0.71, 0.72, 0.82, 1.5]}, "seebeck_mass_in_electron_masses": {"300 K": [0.51, 0.51, 0.49, 1.8], "600 K": [0.52, 0.52, 0.55, 1.7], "900 K": [0.66, 0.66, 0.75, 1.7]}, "highest_power_factor_over_relaxation_time_1e10_W_per_m_K2_s": {"300 K": 6.6, "600 K": 19, "900 K": 32}, "doping_at_that_power_factor_per_cm3": {"300 K": 1e+21, "600 K": 1e+21, "900 K": 1e+21}, "seebeck_coefficient_at_that_power_factor_microvolt_per_K": {"300 K": -55, "600 K": -95, "900 K": -129}, "with_a_coefficient_of_at_least_100_microvolt_per_K": {"highest_power_factor_over_relaxation_time_1e10_W_per_m_K2_s": {"300 K": 3.0, "600 K": 8.2}, "doping_at_that_power_factor_per_cm3": {"300 K": 3e+19, "600 K": 2e+20}, "seebeck_coefficient_at_that_power_factor_microvolt_per_K": {"300 K": -138, "600 K": -100}}, "gap_of_these_bands_eV": 5.93}, "structure": {"cell": {"a": 5.973, "c": 7.56}, "sites": [["Ba", "1a", 0, 0, 0], ["Ba", "2d", "1/3", "2/3", 0.3462], ["Ca", "1b", 0, 0, 0.5], ["Ti", "2d", "1/3", "2/3", 0.79], ["O", "2d", "1/3", "2/3", 0.0252], ["O", "6i", 0.1717, 0.8283, 0.6937]], "relaxed_in": "r²SCAN", "starting_structure": "a calculated one from the Alexandria database"}, "ground_state": {"method": "r²SCAN", "program": "dft", "energy_above_hull_meV_per_atom": 9, "magnetic_order": "none"}, "notes_on_the_results": {"notes": ["HSE06's levels were calculated at every k-point. A rough fit to them, from r²SCAN's bands, served only to choose the first of those k-points.", "The bands have a gap of 5.93 eV, against a gap of 5.06 eV in r²SCAN with spin–orbit coupling.", "Within 0.3 eV of their bottom, the conduction bands have minima at Γ (one valley).", "The sums count the calculated bands' states within 1.2 eV of the band edges, with BoltzTraP2's limit on the Fermi function's argument (fd._FD_XMAX) set to 60. For the second set, our script finds the mean squared velocity at each energy in bins of 0.005 meV, on up to eight randomly shifted k-meshes.", "BoltzTraP2 interpolated the bands from 89 k-points that symmetry leaves distinct, and misses further points near the edges by about 2 meV. As a check, the sums were repeated with those further points in the interpolation, with other random shifts. That changes the given tables of Seebeck coefficients and conductivities by 4% or less, with a coefficient's size taken as at least 86 μV/K and at most 500.", "The highest power factor is sought among the dopings of 10¹⁷ to 10²¹ per cm³ that give the coefficient the carriers' own sign, and leave the Fermi level within 0.5 eV of the gap. At 300, 600 and 900 K it is still rising at one of those limits. At 300 and 600 K its coefficient is under 100 μV/K in size, so the carriers' own conduction of heat would leave a poor thermoelectric."]}, "run_times": {"this_property": ["r²SCAN+SOC single point with band energies, 6 runs (14 atoms, 36 k-points): from 5 s (bands at 6 k-points) to 24 s (bands at 88 k-points) on 16 vCPUs, summing to 74 s.", "Gaussian-process model of a hybrid's correction to the bands, 5 runs: 2 to 4 s each on 4 vCPUs (AMD EPYC), summing to 13 s.", "HSE06+SOC single point with band energies, 4 runs (14 atoms, 18 k-points, light settings): from 76 s (bands at 12 k-points) to 6.0 min (bands at 18 k-points) on 16 vCPUs, summing to 12 min.", "HSE06+SOC single point with band energies (14 atoms, 18 k-points, bands at 144 k-points, light settings): 36 min on 16 vCPUs (Intel Xeon).", "BoltzTraP2, band interpolation and Boltzmann transport, 2 runs (14 atoms, 18 bands): 37 s (89 irreducible k-points) and 38 s (121 irreducible k-points) on 4 vCPUs (AMD EPYC).", "BoltzTraP2, band interpolation and search for valleys (14 atoms, 18 bands, 89 irreducible k-points): 4 s on 4 vCPUs (AMD EPYC).", "Together these used 13 vCPU-hours."]}}